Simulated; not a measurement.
{"formula": "PuO2(OH)2", "space_group": "C2/m", "property": "relaxed structure and formation energy", "method": {"name": "r²SCAN+rVV10", "program": "dft", "known_error": "On compounds of Pa to Cm in our tests, with or without rVV10, it missed over 50 measured formation enthalpies by 0.07 to 0.08 eV per atom and 147 volumes by 2.2% on average."}, "notes": ["A learned potential took the relaxation's first steps, and DFT finished it. No distortion of lower symmetry was looked for, except any that an order of spins or orbitals brings, so the crystal may be unstable against one.", "The values with spin–orbit coupling rest on a further run, with no atom moved and the spins started along c. All the others leave it out. With Pa to Cm we haven't tested the coupling's effect on the formation energy against measurement, and it can differ much between functionals and between programs.", "The hull is built from a list of measured and predicted phases of these elements, in the same method. Most of those were relaxed by a learned potential and then loosely by DFT, which in a few left the potential's cell as it was.", "In our tests the cohesive energies of Th to Cm missed by up to 1 eV per atom.", "The density takes Pu's mass number as 244.", "The formation energy leaves out zero-point energy, which matters with so much hydrogen.", "A label such as O1 counts that element's sites, in the structure's order.", "The formation energy is relative to distorted δ-Pu (not its usual form, antiferromagnetic in r²SCAN+rVV10, unlike the real metal), O₂ molecules and H₂ molecules.", "Our list of phases has no other structure of this formula, so none was compared.", "A partly filled 5f shell has several states in r²SCAN, and a calculation can end in one that is up to 0.1 eV per atom above the lowest, with another gap and another ranking of the magnetic orders.", "The moments on plutonium are the spins alone, without the orbital moment, which opposes the spin and is usually as large or larger. The real moments on plutonium, and their order, may be quite different, or they may vanish.", "Plutonium has no stable isotope, so this crystal is radioactive.", "Its gap is called direct or indirect in the zone of the magnetic cell, which is twice as large as the crystal's primitive cell and folds its bands. r²SCAN puts the filled 5f levels of plutonium too high and the empty ones too low, so the real gap may be much wider than r²SCAN's, as it was by 1.5 to 2 eV in our tests of three dioxides.", "r²SCAN+rVV10 can choose the wrong magnetic order, or give one to a crystal that really has none."], "caution": "Some of these results are doubtful; see the notes after them.", "structure": {"cell": {"a": 7.122, "b": 4.197, "c": 5.65, "beta": 113.75}, "sites": [["Pu", "2a", 0, 0, 0], ["O", "4i", 0.1191, 0, 0.3396], ["O", "4i", 0.3032, 0, 0.9034], ["H", "4i", 0.242, 0, 0.7155]], "relaxed_in": "r²SCAN+rVV10", "before_relaxation": {"source": "a calculated one from the Alexandria database", "space_group": "C2/m", "cell": {"a": 9.987, "b": 3.685, "c": 6.511, "beta": 128.96}, "sites": [["Pu", "2a", 0, 0, 0], ["O", "4i", 0.0732, 0, 0.3326], ["O", "4i", 0.3278, 0, 0.8856], ["H", "4i", 0.2314, 0, 0.6927]]}}, "values": {"formation_energy_eV_per_atom": -2.0, "energy_above_hull_meV_per_atom": 21, "cohesive_energy_eV_per_atom": 4.82, "band_gap_eV": 1.33, "gap_is_direct": true, "least_direct_gap_eV": 1.33, "density_g_per_cm3": 6.66, "volume_Å3_per_atom": 11.04, "magnetic_order": "antiferromagnetic", "kind_of_order_is_decided_in_this_method": true, "net_moment_μB_per_formula_unit": 0.0, "formation_energy_with_spin_orbit_eV_per_atom": -2.044, "band_gap_with_spin_orbit_eV": 1.29, "dimensions_of_bonding": 2, "is_polar": false, "nearest_neighbours_Å": {"O–H": 0.97, "Pu–O": 1.76}, "neighbours": {"Pu": "8 O (2 at 1.76, 2 at 2.43 and 4 at 2.46 Å, the nearest two 180° apart)", "O1": "1 Pu at 1.76 Å", "O2": "1 H at 0.97 Å and 3 Pu (1 at 2.43 and 2 at 2.46 Å)", "H": "1 O at 0.97 Å, facing 1 O at 1.94 Å (O–H···O 180°)"}, "lowest_mixture_of_other_formulas": [{"formula": "H2O", "space_group": "R-3", "share_of_atoms": 0.429, "formation_energy_eV_per_atom": -1.067, "structure_is_from": "the Materials Project"}, {"formula": "PuO2", "space_group": "Fm-3m", "share_of_atoms": 0.429, "formation_energy_eV_per_atom": -3.627, "structure_is_from": "the Materials Project"}, {"formula": "O2", "space_group": "C2/m", "share_of_atoms": 0.143, "formation_energy_eV_per_atom": -0.068, "structure_is_from": "the Materials Project"}], "energy_above_that_mixture_meV_per_atom": 21}, "notes_on_the_results": {"notes": ["A run with spin–orbit coupling can settle in several states, so it was started both afresh and from the saved density of a run without the coupling. The start from the density gives the values with the coupling, since it ended 37 meV per Pu atom below the fresh start, which had a gap of 1.06 eV. A further start, from very small moments on Pu, ended no lower. These starts can't rule out a still lower state. Each run that read the density was on the DFT code, and its time includes a repeat of the run that saved it.", "The crystal's relaxation moved far from the starting structure.", "Through its 8 O, Pu shares edges with 6 Pu.", "The strongest bonds, judged by their lengths, form layers, and the shortest contact between those is O–H at 1.94 Å. Between atoms other than H it is O–O at 2.91 Å.", "Relaxing the crystal in its magnetic order failed or led to another order, so its structure is not its own minimum."]}, "run_times": {"relaxation_and_ground_state": ["The learned potential PET-OMat, first guess at the structure, which DFT may not use (7 atoms): 9 s on 4 vCPUs (Intel Xeon).", "r²SCAN+rVV10 single point, 11 runs: from 9 s (7 atoms, 144 k-points, light settings) to 29 s (14 atoms, 72 k-points, spin-polarised, light settings) on 4 vCPUs (Intel Xeon), summing to 4.0 min.", "r²SCAN+rVV10 single point, 21 runs (spin-polarised): from 8 s (14 atoms, 120 k-points, light settings) to 51 s (14 atoms, 270 k-points) on 16 vCPUs (Intel Xeon), summing to 7.0 min.", "r²SCAN+rVV10 relaxation, 9 runs (spin-polarised): from 23 s (7 atoms, 240 k-points, 3 steps) to 2.8 min (14 atoms, 64 k-points, 11 steps) on 16 vCPUs (Intel Xeon), summing to 11 min.", "r²SCAN+rVV10 relaxation (14 atoms, 270 k-points, spin-polarised, 2 steps): 37 s on 32 vCPUs (Intel Xeon).", "r²SCAN+rVV10 single point with band energies, 2 runs (14 atoms, 270 k-points, spin-polarised): 22 s (bands at 10 k-points) and 37 s (bands at 129 k-points) on 16 vCPUs (Intel Xeon).", "r²SCAN+rVV10 single point with band energies (14 atoms, 36 k-points, bands at 12 k-points, spin-polarised): 43 s on 4 vCPUs (Intel Xeon).", "r²SCAN+rVV10+SOC single point with band energies, 2 runs (14 atoms, 36 k-points): 34 s (bands at 12 k-points) and 3.3 min (with a search for the band edges over many further k-points) on 16 vCPUs (Intel Xeon).", "r²SCAN+rVV10+SOC single point with band energies, 2 runs (14 atoms, 36 k-points, bands at 12 k-points): 4.5 to 11 min each on 4 vCPUs (Intel Xeon).", "Together these used 7.7 vCPU-hours."]}}